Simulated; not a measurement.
{"formula": "Cu2Nb8O21", "space_group": "C2/m", "property": "refractive index and optical absorption", "method": {"name": "r²SCAN by independent particles, moved to HSE06's gap, without excitons, local fields, phonons or spin–orbit coupling", "program": "dft", "known_error": "In our tests on 54 crystals with direct gaps over 1.2 eV, it missed the refractive index measured below the gap by 3% on average, while Abbe numbers were about a quarter too high, and absorption near the edge was often only half the measured."}, "notes": ["The onsets share the error of HSE06's gap. In our tests on 25 oxides of early transition metals to which it gave 2 to 4 eV, HSE06 missed the measured gap, mostly an edge of absorption, by 0.4 eV on average, and was usually too wide.", "Coordinates of k are in the reciprocal axes of the conventional cell.", "The remaining notes are on the crystal's structure and ground state.", "r²SCAN binds monovalent Cu in oxides too weakly against divalent Cu and the metal, by about 0.1 eV for each Cu atom in our test against measurement. So it makes Cu₂O unstable against CuO and Cu, though the real one is stable.", "r²SCAN puts Cu's and Ag's filled d levels too high, so such a compound's gap is typically 0.8 to 1.5 eV too narrow, and can close."], "caution": "Some of these results are doubtful; see the notes after them.", "structure": {"cell": {"a": 10.574, "b": 6.433, "c": 10.192, "beta": 100.25}, "sites": [["Cu", "4g", 0, 0.2497, 0], ["Nb", "4i", 0.0015, 0, 0.6857], ["Nb", "4i", 0.2445, 0, 0.9353], ["Nb", "4i", 0.3008, 0, 0.2725], ["Nb", "4i", 0.3797, 0, 0.666], ["O", "2c", 0, 0, 0.5], ["O", "4i", 0.0508, 0, 0.8899], ["O", "4i", 0.2028, 0, 0.7248], ["O", "4i", 0.3368, 0, 0.4898], ["O", "4i", 0.4119, 0, 0.8909], ["O", "8j", 0.0461, 0.3144, 0.688], ["O", "8j", 0.1579, 0.1838, 0.3129], ["O", "8j", 0.2297, 0.3197, 0.8927]], "relaxed_in": "r²SCAN", "starting_structure": "a measured one from the Crystallography Open Database"}, "values": {"refractive_index_at_long_wavelengths": 2.52, "electronic_permittivity": 6.36, "refractive_index_at_589_nm": 2.92, "refractive_index_at_589_nm_by_polarisation": {"along b": 2.66, "nearly perpendicular to the bc plane": 2.81, "at 8° from c": 3.25}, "birefringence_at_long_wavelengths": 0.167, "birefringence_at_589_nm": 0.592, "abbe_number": null, "onset_of_direct_absorption_at_1_per_μm_eV": 2.18, "onset_above_band_gap_eV": 0.06, "onset_of_direct_absorption_at_10_per_μm_eV": 2.27, "direct_absorption_at_589_nm_per_μm": 0, "efficiency_of_an_ideal_solar_cell_0.5_μm_thick_by_direct_absorption_percent": 18.6}, "ground_state": {"method": "r²SCAN", "program": "dft", "energy_above_hull_meV_per_atom": 12, "magnetic_order": "none"}, "notes_on_the_results": {"notes": ["Every transition is moved up by 1.08 eV, which makes the least direct gap 2.14 eV, as in HSE06. The band gap in HSE06 is 2.11 eV, and without phonons nothing is absorbed between the two.", "The transition across r²SCAN's least direct gap, at a point near k = (1, 0.24, −0.5), is weak: its Kane energy 2|p|²/m is 0.02 eV, as a mean over polarisations. No transition at that point up to 3.0 eV higher has a mean Kane energy of 1 eV.", "Some polarisation reaches 1 per μm at 2.15 eV, and at 2.28 eV all of them do, a spread of 0.13 eV.", "Up to 9 eV, the mean ε₂, smoothed, has peaks of 2.8 at 2.4 eV, 3.4 at 2.8 eV and 7.4 at 6.5 eV.", "The mean index doesn't rise from 656 nm to 486, where it is 2.75 and 2.66, so it has no Abbe number.", "Sunlight (AM1.5G) offers 12.2 mA/cm² above the band gap of 2.11 eV, of which a film 500 nm thick on a mirror, with no reflection at its front, absorbs 11.2. With only the radiative loss of a perfect absorber with that gap, a film's efficiency would be 18.6%. That is as uncertain as the absorption near the edge.", "The shift exceeds the gap that it corrects, so the strength of the absorption near the edge is uncertain."]}, "run_times": {"this_property": ["HSE06 single point with band energies (31 atoms, 50 k-points, bands at 7 k-points): 14 min on 16 vCPUs (Intel Xeon).", "r²SCAN single point with independent-particle optics, 2 runs (31 atoms, 63 k-points): 18 s (1 k-point for the optics, 79 empty bands) and 5.9 min (120 empty bands) on 16 vCPUs (AMD EPYC).", "Together these used 5.3 vCPU-hours."]}}